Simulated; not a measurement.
{"material": "amorphous SiO₂/largely crystalline HfO₂ with an oxide layer of 50% In and 50% Mo", "family": "dipole layers between amorphous silica and largely crystalline hafnia", "design": {"dopant": "Mo", "codopant": "In", "share": 50}, "added_cations_1e14_per_cm2": {"In": 3.63, "Mo": 3.63}, "method": "Learned potentials made this structure. NEP89 quenched the two films, and PET-MAD relaxed them, and then, with every mass set to 25 u, melted the middle of the stack at 5000 K, held it at 3200 K for 4.5 ps, cooled it to 1400 K in 9 ps and then to 100 K, and relaxed it. r²SCAN at 500 eV (PAW, Γ point, dipole correction) then relaxed it for up to 12 steps, towards 0.12 eV/Å. Atoms tagged 0 stayed where the potentials put them, and those tagged 2 moved as one body. The undoped stacks' and crystalline oxides' values were calculated beforehand in the DFT code, with the same PAW files. A threshold shift is the vacuum step of a blank, which is the same stack with a layer of HfO₂, less this stack's.", "check_against_measurements": "This method missed its check: for six elements, differences between mean shifts were 0.32 V off, where 0.25 was allowed and predicting no change gives 0.44. That supports a large change's direction, and not its size. The other quantities are unchecked. No measured shift was compared for In. No measured shift was compared for Mo.", "limits": "There is no silicon channel, gate metal or fixed charge, and the layer was put at the interface by hand. The potentials have no explicit long-range electrostatics. PET-MAD's energies favour large dipoles more than r²SCAN's do, so it probably exaggerates differences between layers. The slab's free faces can set its gap. The melt's height is fixed by an assumed volume for each oxide, which the added thickness mostly repeats.", "note": "This is one small glass. Its step scatters from glass to glass by 0.6 to 1.2 V, depending on the layer, so only the mean of many is a prediction. A state's shares are as the DFT code divides it among the atoms, and another division would give other shares.", "zero_of_the_shifts": "The blank only adds HfO₂ to HfO₂, which should shift nothing, yet its vacuum step lies 0.26 ± 0.05 V from that of the stack with no layer, for an unknown cause. So the zero of these shifts is unsure by about that much, and those from the blank were mostly more negative than the measured ones. This layer's mean shift is negative from the blank and positive from the stack with no layer, so the calculation doesn't show which way it moves a threshold.", "threshold_shift_of_all_cells_V": {"mean": -0.236, "standard_error": 0.079, "cells": 126, "mean_from_the_stack_with_no_layer": 0.022}, "r2SCAN": {"vacuum_step_hafnia_less_silica_eV": 0.167, "slab_gap_eV": 1.083, "highest_filled_state_shares": {"O": 0.95, "Si": 0.0, "Hf": 0.05, "In": 0.0, "Mo": 0.0}, "lowest_empty_state_shares": {"O": 0.39, "Si": 0.02, "Hf": 0.0, "In": 0.0, "Mo": 0.58}, "threshold_shift_V": -2.166, "largest_force_left_eV_per_angstrom": 0.097, "dopants": {"In": {"effective_coordination_number": 3.82, "oxygen_bond_angstrom": 2.074, "share_of_its_oxygens_on_Si": 0.31, "share_of_its_oxygens_on_Hf": 0.69}, "Mo": {"effective_coordination_number": 4.27, "oxygen_bond_angstrom": 1.804, "share_of_its_oxygens_on_Si": 0.25, "share_of_its_oxygens_on_Hf": 0.38}}, "Si_O_Si_bridges": 44, "oxygens_on_one_Si": 8, "O_O_bonds": 0}, "HSE06_on_that_structure": {"vacuum_step_hafnia_less_silica_eV": 0.128, "slab_gap_eV": 2.085}, "structure_from_the_learned_potentials": {"cell_angstrom": [10.5, 10.5, 30.0], "elements": "O O O O Si O O Si O O O Si O O Si O O Si O O O O O O O O O O Si O Si O Si O O Si O Si O O O O Si O Si O O Si O O Si Si Si O O Si O O O O O Si Si O Si Si O Si Si Si O O O O O O O O O O O Hf Hf O Hf Hf O O O O O O O O O O O O O Hf O Hf O Hf O O O Hf O O O O Hf O O O O O Hf O Hf O Hf Hf Hf Hf Hf Hf Hf Hf O O O Hf Hf O O Hf O O O Hf O Hf O O O O O O O In O In O O O O O O Mo O Mo In O O In Mo O Mo", "tags": "10111101010011110011001101001001100010001001010101010111000000010100100111211111222121211122212122222212121112221111221211211111212212222222111211111111111111111111111111", "positions_angstrom": [[1.382, 2.015, 9.803], [8.316, 8.392, 5.424], [5.426, 4.942, 11.819], [1.985, 0.575, 11.861], [2.533, 1.846, 10.946], [6.777, 3.653, 10.2], [6.318, 6.711, 5.246], [1.782, 4.027, 12.942], [1.421, 1.264, 5.5], [6.304, 0.465, 10.544], [6.534, 1.057, 5.925], [5.37, 5.598, 5.938], [4.327, 9.375, 10.221], [4.508, 4.972, 9.384], [8.948, 8.8, 12.695], [8.086, 4.458, 12.327], [9.181, 1.003, 5.566], [1.27, 0.757, 8.797], [7.806, 9.959, 12.623], [8.248, 1.875, 11.55], [0.269, 9.429, 5.7], [5.67, 9.144, 5.732], [8.308, 7.416, 11.992], [3.243, 7.244, 9.338], [2.613, 5.385, 7.541], [6.595, 6.427, 10.135], [7.86, 4.992, 8.102], [8.038, 2.604, 7.282], [5.863, 4.972, 10.24], [3.978, 0.631, 5.701], [2.709, 4.539, 6.156], [9.221, 6.319, 9.864], [3.502, 8.101, 10.688], [3.137, 3.019, 6.454], [5.168, 0.045, 7.998], [8.206, 8.943, 8.325], [1.054, 9.93, 9.688], [0.126, 0.5, 6.083], [1.202, 4.577, 5.564], [2.591, 0.856, 7.87], [2.611, 3.226, 11.763], [9.595, 8.329, 7.746], [6.825, 8.054, 6.007], [4.309, 7.302, 11.889], [2.78, 1.459, 6.369], [3.936, 1.442, 10.192], [8.992, 4.563, 5.762], [7.987, 7.17, 10.429], [10.44, 6.802, 5.772], [6.813, 6.511, 16.98], [10.389, 5.257, 6.245], [1.192, 9.752, 11.304], [3.793, 6.082, 8.381], [10.274, 9.432, 11.995], [9.333, 3.721, 9.988], [7.108, 0.784, 11.937], [3.939, 5.173, 5.269], [8.042, 10.459, 7.759], [7.034, 8.044, 7.636], [0.086, 0.824, 7.696], [4.993, 6.322, 7.338], [9.786, 8.22, 6.131], [7.77, 4.099, 6.752], [8.04, 8.71, 9.895], [9.235, 4.966, 8.971], [4.948, 0.258, 9.651], [6.305, 4.276, 6.094], [5.329, 0.082, 6.375], [8.162, 3.431, 11.095], [7.97, 1.132, 6.647], [10.423, 5.112, 7.879], [2.128, 8.44, 11.463], [2.216, 3.725, 17.262], [4.363, 1.82, 18.937], [5.705, 7.058, 24.7], [8.727, 4.148, 17.345], [4.446, 0.07, 21.143], [2.575, 0.382, 16.814], [6.841, 3.381, 20.458], [4.363, 3.603, 20.986], [8.467, 1.807, 22.938], [1.747, 8.804, 24.326], [4.334, 0.055, 23.227], [6.14, 1.482, 13.082], [9.581, 3.557, 23.227], [8.489, 4.102, 19.539], [5.746, 5.301, 22.744], [1.881, 9.966, 20.626], [5.336, 6.335, 14.367], [9.995, 7.001, 21.072], [8.147, 7.053, 24.752], [2.895, 0.054, 24.751], [3.218, 5.305, 22.939], [1.185, 8.629, 18.36], [0.454, 7.056, 24.698], [1.638, 3.434, 20.744], [5.705, 3.554, 24.702], [0.497, 8.803, 22.741], [2.895, 3.554, 24.754], [1.747, 5.304, 24.326], [8.146, 0.054, 24.75], [6.999, 8.803, 24.328], [2.555, 5.311, 19.269], [1.747, 1.802, 24.326], [7.436, 5.761, 19.886], [0.495, 5.305, 22.74], [1.922, 7.364, 20.407], [5.697, 5.275, 20.613], [4.558, 6.988, 21.075], [3.218, 1.806, 22.938], [8.469, 8.804, 22.937], [8.467, 5.306, 22.936], [0.314, 4.662, 17.006], [5.15, 4.859, 18.584], [5.779, 4.036, 15.923], [9.158, 0.716, 16.814], [8.146, 3.556, 24.754], [5.745, 1.796, 22.744], [3.516, 8.863, 20.695], [0.495, 1.796, 22.742], [0.925, 5.472, 20.666], [2.732, 5.408, 13.323], [6.998, 1.803, 24.328], [0.246, 8.834, 20.442], [7.903, 0.307, 18.618], [2.867, 3.231, 19.205], [0.623, 10.363, 17.586], [0.204, 1.859, 20.537], [4.332, 3.556, 23.23], [5.578, 1.785, 20.64], [2.895, 7.054, 24.752], [5.746, 8.802, 22.744], [0.417, 9.557, 15.827], [9.584, 0.055, 23.225], [6.998, 5.304, 24.328], [3.218, 8.804, 22.937], [0.455, 3.556, 24.696], [4.333, 7.056, 23.228], [5.705, 0.056, 24.7], [0.454, 0.055, 24.698], [4.595, 1.648, 15.444], [2.558, 7.113, 18.304], [9.7, 3.701, 21.113], [9.584, 7.055, 23.225], [10.482, 2.744, 16.24], [10.389, 5.057, 18.954], [1.277, 6.474, 16.868], [1.376, 1.627, 18.893], [7.008, 0.533, 20.293], [1.76, 3.116, 14.228], [9.179, 2.074, 19.172], [2.221, 2.164, 15.899], [7.187, 2.14, 17.614], [4.424, 0.038, 17.754], [9.546, 9.628, 18.831], [9.862, 0.093, 21.161], [6.367, 10.091, 17.619], [9.343, 7.927, 13.999], [4.669, 3.742, 13.73], [3.856, 8.705, 18.72], [5.441, 5.54, 16.95], [9.948, 5.642, 15.325], [8.576, 2.427, 16.55], [10.46, 7.65, 15.745], [0.444, 4.71, 12.449], [7.683, 2.558, 14.965], [9.368, 5.668, 13.342], [5.705, 2.633, 14.554], [3.986, 6.576, 16.822], [4.451, 5.841, 13.011]]}, "structure_after_r2SCAN": {"cell_angstrom": [10.5, 10.5, 30.0], "elements": "O O O O Si O O Si O O O Si O O Si O O Si O O O O O O O O O O Si O Si O Si O O Si O Si O O O O Si O Si O O Si O O Si Si Si O O Si O O O O O Si Si O Si Si O Si Si Si O O O O O O O O O O O Hf Hf O Hf Hf O O O O O O O O O O O O O Hf O Hf O Hf O O O Hf O O O O Hf O O O O O Hf O Hf O Hf Hf Hf Hf Hf Hf Hf Hf O O O Hf Hf O O Hf O O O Hf O Hf O O O O O O O In O In O O O O O O Mo O Mo In O O In Mo O Mo", "tags": "10111101010011110011001101001001100010001001010101010111000000010100100111211111222121211122212122222212121112221111221211211111212212222222111211111111111111111111111111", "positions_angstrom": [[1.38, 2.008, 9.804], [8.316, 8.392, 5.424], [5.395, 4.838, 11.821], [1.952, 0.548, 11.857], [2.518, 1.818, 10.964], [6.785, 3.653, 10.171], [6.318, 6.711, 5.246], [1.766, 3.89, 13.051], [1.421, 1.264, 5.5], [6.308, 0.439, 10.563], [6.534, 1.057, 5.925], [5.37, 5.598, 5.938], [4.366, 9.311, 10.245], [4.507, 4.968, 9.377], [8.957, 8.783, 12.694], [8.088, 4.486, 12.294], [9.181, 1.003, 5.566], [1.27, 0.757, 8.797], [7.832, 9.97, 12.646], [8.237, 1.879, 11.55], [0.269, 9.429, 5.7], [5.67, 9.144, 5.732], [8.246, 7.433, 12.013], [3.231, 7.247, 9.317], [2.613, 5.385, 7.541], [6.573, 6.414, 10.161], [7.86, 4.992, 8.102], [8.038, 2.604, 7.282], [5.846, 4.956, 10.268], [3.978, 0.631, 5.701], [2.709, 4.539, 6.156], [9.197, 6.313, 9.874], [3.505, 8.045, 10.705], [3.137, 3.019, 6.454], [5.168, 0.045, 7.998], [8.206, 8.943, 8.325], [1.069, 9.918, 9.665], [0.126, 0.5, 6.083], [1.202, 4.577, 5.564], [2.591, 0.856, 7.87], [2.576, 3.197, 11.782], [9.595, 8.329, 7.746], [6.825, 8.054, 6.007], [4.221, 7.145, 11.871], [2.78, 1.459, 6.369], [3.915, 1.381, 10.21], [8.992, 4.563, 5.762], [7.965, 7.164, 10.453], [10.44, 6.802, 5.772], [6.703, 6.471, 17.112], [10.389, 5.257, 6.245], [1.185, 9.725, 11.283], [3.793, 6.082, 8.381], [10.252, 9.409, 11.929], [9.339, 3.714, 9.976], [7.108, 0.783, 11.962], [3.939, 5.173, 5.269], [8.042, 10.459, 7.759], [7.034, 8.044, 7.636], [0.086, 0.824, 7.696], [4.993, 6.322, 7.338], [9.786, 8.22, 6.131], [7.77, 4.099, 6.752], [8.032, 8.695, 9.887], [9.235, 4.966, 8.971], [4.951, 0.215, 9.676], [6.305, 4.276, 6.094], [5.329, 0.082, 6.375], [8.16, 3.432, 11.086], [7.97, 1.132, 6.647], [10.423, 5.112, 7.879], [2.127, 8.425, 11.45], [2.017, 3.652, 17.404], [4.171, 1.744, 19.056], [5.507, 7.002, 24.829], [8.546, 4.067, 17.48], [4.236, 0.016, 21.261], [2.446, 0.322, 16.948], [6.632, 3.334, 20.546], [4.147, 3.532, 21.096], [8.269, 1.75, 23.066], [1.549, 8.747, 24.455], [4.136, -0.001, 23.356], [6.123, 1.466, 13.088], [9.383, 3.501, 23.356], [8.282, 4.091, 19.684], [5.547, 5.245, 22.873], [1.678, 9.876, 20.63], [5.257, 6.304, 14.359], [9.809, 6.915, 21.197], [7.948, 6.997, 24.881], [2.697, -0.002, 24.88], [3.02, 5.249, 23.068], [0.977, 8.428, 18.423], [0.256, 7.0, 24.827], [1.414, 3.361, 20.851], [5.507, 3.498, 24.831], [0.299, 8.747, 22.87], [2.697, 3.498, 24.883], [1.548, 5.248, 24.455], [7.948, -0.002, 24.879], [6.801, 8.747, 24.456], [2.426, 5.229, 19.398], [1.549, 1.746, 24.455], [7.238, 5.743, 20.073], [0.297, 5.249, 22.869], [1.744, 7.282, 20.53], [5.493, 5.226, 20.754], [4.359, 6.927, 21.18], [3.02, 1.75, 23.067], [8.271, 8.748, 23.066], [8.268, 5.249, 23.065], [0.139, 4.634, 17.148], [5.068, 4.784, 18.674], [5.719, 4.014, 15.961], [9.104, 0.698, 16.967], [7.948, 3.5, 24.883], [5.547, 1.74, 22.873], [3.335, 8.799, 20.817], [0.297, 1.739, 22.871], [0.756, 5.424, 20.812], [2.673, 5.289, 13.437], [6.8, 1.746, 24.457], [0.04, 8.75, 20.597], [7.74, 0.23, 18.74], [2.669, 3.151, 19.35], [0.517, 10.24, 17.785], [-0.035, 1.805, 20.655], [4.134, 3.5, 23.359], [5.377, 1.725, 20.774], [2.697, 6.998, 24.881], [5.548, 8.746, 22.873], [0.3, 9.536, 15.965], [9.386, -0.001, 23.354], [6.8, 5.248, 24.457], [3.02, 8.748, 23.066], [0.257, 3.5, 24.825], [4.135, 7.0, 23.356], [5.507, -0.001, 24.829], [0.256, -0.001, 24.827], [4.638, 1.551, 15.472], [2.432, 7.009, 18.413], [9.481, 3.653, 21.232], [9.385, 6.999, 23.354], [10.313, 2.791, 16.237], [10.223, 5.037, 19.076], [1.212, 6.353, 16.896], [1.126, 1.545, 18.991], [6.802, 0.482, 20.375], [1.87, 2.861, 14.237], [8.946, 2.04, 19.286], [1.923, 2.082, 16.062], [6.993, 2.009, 17.658], [4.3, -0.032, 17.88], [9.395, 9.559, 18.966], [9.665, 0.033, 21.28], [6.231, 9.974, 17.718], [9.46, 7.906, 13.96], [4.634, 3.711, 13.755], [3.675, 8.627, 18.834], [5.351, 5.47, 17.056], [9.719, 5.661, 15.479], [8.425, 2.355, 16.689], [10.398, 7.621, 15.851], [0.381, 4.544, 12.648], [7.593, 2.483, 15.039], [9.328, 5.603, 13.464], [5.679, 2.582, 14.602], [3.89, 6.494, 16.92], [4.39, 5.692, 13.047]]}, "run_times": ["melt and quench of 2 cells with the learned potential PET-MAD, 64 runs (170 atoms): 1,964 to 9,350 s each on 4 vCPUs (AMD EPYC, Intel Xeon).", "r²SCAN relaxation, 128 runs (170 atoms): 116 to 1,309 s each on 16 vCPUs (AMD EPYC, Intel Xeon).", "HSE06 single point, 4 runs (170 atoms): 805 to 995 s each on 16 vCPUs (Intel Xeon)."]}